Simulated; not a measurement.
{"formula": "Cu6TaNbSe8", "space_group": "F-43m", "property": "point defect", "of": {"defect": "Cu vacancy"}, "method": {"name": "r²SCAN supercell at one k-point, searched from several starting structures in PBEsol, corrected for its size, and set against HSE06's band edges", "program": "VASP 6.6.1, with our DFT code for the band edges and the permittivity, and pydefect 0.10.1 for the correction"}, "notes": ["Charges from +1 to −1 were calculated, in a supercell of 64 atoms whose images lie 11.3 Å apart. There, at one mean-value k-point, away from Γ, VASP relaxed six defect structures with PBEsol, and then, with r²SCAN, the best at each charge that the defect held. A relaxation stops, often at its first step in the second functional, once it is predicted to gain under 4 meV more in the first or 8 meV in the second, and that gain is counted. One that runs out of steps may have up to 50 meV left. The size correction (after Kumagai and Oba) uses a static permittivity of 7.0.", "The remaining notes are on the crystal's structure and ground state.", "r²SCAN puts Cu's and Ag's filled d levels too high, so such a compound's gap is typically 0.6 to 1.1 eV too narrow, and can close."], "caution": "Some of these results are doubtful; see the notes after them.", "values": {"host_band_gap_eV": 2.3, "stable_charges": [0, -1], "transition_levels": [{"charges": "0/-1", "above_valence_band_eV": 0.12, "below_conduction_band_eV": 2.17, "kind": "probably a shallow acceptor"}], "formation_energy_with_fermi_level_at_valence_band_top_eV": {"0": 1.13, "-1": 1.26}, "formation_energy_with_fermi_level_in_mid_gap_eV": 0.11, "growth_for_these_energies": {"favours_the_defect": "most", "chemical_potentials_from_elements_at_0_K_eV": {"Cu": -0.54}, "in_equilibrium_with": ["solid Cu₃TaSe₄ from the Materials Project", "solid NbSe₃", "solid Nb₂Se₉ from the Materials Project"]}, "opposite_growth": {"chemical_potentials_from_elements_at_0_K_eV": {"Cu": 0.0}, "in_equilibrium_with": ["elemental Cu"], "adds_to_formation_energy_eV": 0.54}, "unpaired_electrons": {"0": 1, "-1": 0}}, "structure": {"cell": {"a": 11.33}, "sites": [["Cu", "24f", 0.2503, 0, 0], ["Ta", "4a", 0, 0, 0], ["Nb", "4b", 0.5, 0.5, 0.5], ["Se", "16e", 0.1245, 0.1245, 0.1245], ["Se", "16e", 0.6247, 0.6247, 0.6247]], "relaxed_in": "r²SCAN", "starting_structure": "a calculated one from the Materials Project"}, "ground_state": {"method": "r²SCAN", "program": "our DFT code", "energy_above_hull_meV_per_atom": 0, "magnetic_order": "none"}, "notes_on_the_results": {"notes": ["Aligned by the mean electrostatic potential, HSE06's valence-band top lies 0.51 eV below r²SCAN's, and its conduction-band bottom 0.17 eV above r²SCAN's, whose gap is 1.63 eV with the supercell's settings. These values leave out spin–orbit coupling, which narrows the ground state's gap by 0.02 eV. Unless it is said below, a deep level stays put while those edges move, so its depth changes by that edge's shift.", "At a charge of 0 the hole has a wide orbital made of the band's own states, so that hole's energy is counted from the valence-band top, and moves with it from r²SCAN to HSE06.", "At a charge of −1, its 4 nearest Se (at first 2.45 Å away) move about 0.05 Å outwards, its nearest Nb (at first 2.83 Å away) moves by under 0.05 Å on average, and its nearest Ta (at first 2.84 Å away) moves by under 0.05 Å on average. At a charge of 0, with one unpaired electron, its 4 nearest Se (at first 2.45 Å away) move about 0.05 Å outwards, its nearest Nb (at first 2.83 Å away) moves about 0.05 Å inwards, and its nearest Ta (at first 2.84 Å away) moves by under 0.05 Å on average.", "With the Fermi level at the valence-band top, the formation energy is 1.42 eV at a charge of +1. By these runs that charge is never stable, and in a larger cell the defect may not keep it.", "With the Fermi level less than 1.04 eV below the conduction-band bottom its energy is below zero, so it would form until it had pushed the Fermi level back.", "The level (0/−1) is probably shallow, since nearly all of its depth is the correction for the cell's size."], "on_the_method": {"known_error": "This sort of defect wasn't checked systematically, but donors' levels deeper than 0.1 eV were 0.4 eV from measured ones on average, and anion vacancies' 0.6 eV; formation energies were 0.5 eV off for Schottky and Frenkel pairs, nearly all in halides, and a like calculation of neutral oxygen vacancies was 0.8 eV off."}}, "run_times": {"this_property": ["Our DFT code, r²SCAN single point (16 atoms, 3×3×3 k-mesh): 14 s on 4 vCPUs (AMD EPYC).", "Our DFT code, HSE06 single point with band energies (16 atoms, 3×3×3 k-mesh, bands at 1 k-point): 56 s on 16 vCPUs (AMD EPYC).", "Our DFT code, r²SCAN single point with band energies (16 atoms, 4×4×4 k-mesh, bands at 4 k-points): 25 s on 4 vCPUs (AMD EPYC).", "Our DFT code, r²SCAN DFPT Γ-point phonons, permittivity and Born charges with their ground state (16 atoms, 4×4×4 k-mesh, further k-points of its own for the field's response): 63 s on 16 vCPUs (AMD EPYC).", "pydefect, finite-size charge corrections, 7 runs: 2 to 4 s each on 4 vCPUs (AMD EPYC), summing to 18 s.", "Its runs, timed or not, include those on the perfect crystal, and any on an element, but not those behind its hull of competing phases."]}}